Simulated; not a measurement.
{"formula": "Ti3V2Sb(PO4)6", "space_group": "R3", "property": "orbital make-up of the electronic states", "method": {"name": "r²SCAN+U (U = 1.4 eV on Ti and 1 eV on V), with Löwdin's projections of the states", "program": "our DFT code", "known_error": "In our tests on eleven compounds of Cr to Ni, VASP's U, which acts on other orbitals than our DFT code's, gave the d states 1 to 9 points more of the valence edge, in one made the lowest empty state another band's, and moved the d states' centre up by up to 0.4 eV and the anion's p down by up to 0.6 in the five where those were compared, while another choice of orbitals often changes a share by 10 to 60% of itself."}, "notes": ["Our DFT code projects the states on free atoms' orbitals, made orthogonal by Löwdin's method, and our own script averages over energy, so counts and shares are approximate.", "A shell's centre is the mean energy of the middle 80% of its filled states, over all its element's atoms, and its marks are the means around their 10% and 90% points. Its count includes its share of the bonds, so a formally empty shell has one too.", "What a shell has below the lowest energy that is counted, as in the 2s bands of N, O and F, is left out, so its count can be short.", "Energies are from the valence-band top, and states are counted down to −12 eV, or −17 for Sb 5s. A shell may have gaps between its marks, so its centre is a mean and needn't be a level. Weight in a distant band can pull a mark far out, and the centre too.", "The U lowers the filled states of the shell that it acts on and raises the empty ones, so these figures depend on its size.", "The shares of the highest filled and the lowest empty state are means over any states that are degenerate with them. Those within 0.3 eV can differ, since a flatter band nearby can outweigh that state.", "The rest of the states lies in shells that aren't named, such as most elements' outer s, or in no orbital, as between the atoms. Most metals' empty p shells aren't projected on, so their neighbours' counts and shares take in part of that weight.", "These states are calculated without spin–orbit coupling, which would split Sb 5p.", "The remaining notes are on the crystal's structure and ground state.", "In our tests on oxides, the gap in r²SCAN with a U missed measured ones by 0.5 eV on average, and was about as often too wide as too narrow.", "r²SCAN+U can choose the wrong magnetic order, or give one to a crystal that really has none."], "caution": "The crystal's structure or ground state is in some doubt; see the notes after the results.", "values": {"filled_shells": {"Ti 3d": {"electrons_per_atom": 1.9, "centre_eV": -5.5, "lower_mark_eV": -9.4, "upper_mark_eV": -0.5}, "V 3d": {"electrons_per_atom": 3.4, "centre_eV": -0.93, "lower_mark_eV": -5.7, "upper_mark_eV": 0.0}, "Sb 5s": {"electrons_per_atom": 1.8, "centre_eV": -6.95, "lower_mark_eV": -11.9, "upper_mark_eV": -1.2}, "Sb 5p": {"electrons_per_atom": 1.3, "centre_eV": -6.67, "lower_mark_eV": -9.5, "upper_mark_eV": -3.0}, "P 3p": {"electrons_per_atom": 1.0, "centre_eV": -7.61, "lower_mark_eV": -8.9, "upper_mark_eV": -4.9}, "O 2p": {"electrons_per_atom": 5.0, "centre_eV": -5.38, "lower_mark_eV": -9.0, "upper_mark_eV": -3.0}}, "shares_within_0.3_eV_of_the_valence_band_top_percent": {"V 3d": 71, "Ti 3d": 18, "O 2p": 8, "P 3p": 1, "the rest": 2}, "shares_within_0.3_eV_of_the_conduction_band_bottom_percent": {"Ti 3d": 80, "O 2p": 14, "P 3p": 2, "V 3d": 1, "the rest": 3}, "shares_of_the_highest_filled_state_percent": {"V 3d": 89, "O 2p": 9, "Ti 3d": 1, "the rest": 1}, "shares_of_the_lowest_empty_state_percent": {"Ti 3d": 81, "O 2p": 12, "V 3d": 2, "P 3p": 2, "the rest": 4}, "other_spins_edge_below_the_valence_band_top_eV": 0.27, "other_spins_edge_above_the_conduction_band_bottom_eV": 0.04, "top_and_bottom_have_opposite_spins": false}, "structure": {"cell": {"a": 8.738, "c": 20.295}, "sites": [["Ti", "3a", 0, 0, 0], ["Ti", "3a", 0, 0, 0.2085], ["Ti", "3a", 0, 0, 0.5115], ["V", "3a", 0, 0, 0.3593], ["V", "3a", 0, 0, 0.8574], ["Sb", "3a", 0, 0, 0.7046], ["P", "9b", -0.0047, 0.3102, 0.6127], ["P", "9b", 0.006, 0.7035, 0.1061], ["O", "9b", -0.0052, 0.1628, 0.2759], ["O", "9b", 0.0175, 0.83, 0.7823], ["O", "9b", 0.0137, 0.818, 0.1648], ["O", "9b", 0.0852, 0.4104, 0.3487], ["O", "9b", 0.1596, 0.4738, 0.227], ["O", "9b", 0.1186, 0.6558, 0.7092], ["O", "9b", 0.1647, 0.484, 0.5967], ["O", "9b", 0.1684, 0.6762, 0.1076]], "relaxed_in": "r²SCAN+U (U = 1.4 eV on Ti and 1 eV on V)", "starting_structure": "a calculated one from the Materials Project"}, "ground_state": {"method": "r²SCAN+U", "program": "our DFT code", "energy_above_hull_meV_per_atom": 68, "magnetic_order": "ferrimagnetic", "kind_of_order_is_decided_in_this_method": false}, "notes_on_the_results": {"notes": ["The remaining notes are on the crystal's structure and ground state.", "The crystal's relaxation moved far from the starting structure.", "The magnetic order is undecided, since the lowest states are too close to rank with confidence.", "The electrons with a U may settle in several states, and this is the lowest that a search found in this cell."]}, "run_times": {"this_property": ["Our DFT code, r²SCAN+U single point with density of states (36 atoms, 4×4×4 k-mesh, 8×8×8 k-mesh for the density of states, spin-polarised): 4.2 min on 16 vCPUs (AMD EPYC)."]}}